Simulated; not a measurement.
{"formula": "Bi2WO6", "space_group": "C2/m", "property": "electric field gradients and quadrupole couplings", "method": {"name": "r²SCAN", "program": "dft", "known_error": "In our tests on 74 crystals, 83 quadrupole couplings of various elements lay typically 10% from the measured ones, and within 25% four times in five, though small ones can be far off."}, "notes": ["The gradients are for atoms at rest. Vzz is the tensor's principal value of largest size. A coupling is the size of eQVzz/h, for the isotope's tabulated quadrupole moment Q (Stone, IAEA, INDC(NDS)-0833, 2021, and for Bi arXiv:2503.19488). A site's number counts its element's sites in the structure's order. The gradients are calculated with harder PAW data than usual, which can change the gradients at elements other than Bi by about a tenth.", "Spin–orbit coupling is left out, which can move the gradients at and beside Bi and W. In our tests it moved some heavy elements' by next to nothing, and Bi's in Bi₂Se₃ by over half.", "The remaining notes are on the crystal's structure and ground state.", "A real form can lie above another if it is made at high pressure or temperature. DFT can also misrank two forms, as r²SCAN puts rutile above anatase, and hcp Co above bcc.", "With spin–orbit coupling a gap in r²SCAN is usually too narrow, so it needn't be nearer the real one than the gap without."], "caution": "The crystal's structure or ground state is in some doubt; see the notes after the results.", "values": {"sites": {"Bi1": {"Vzz_1e21_V_per_m2": -20.7, "asymmetry": 0.56, "Vzz_axis": "at 36° to its shortest bond (to O)", "isotope": "209Bi", "quadrupole_coupling_size_MHz": 212, "highest_NQR_line_MHz": 34.4}, "Bi2": {"Vzz_1e21_V_per_m2": -6.76, "asymmetry": 0.47, "Vzz_axis": "at 16° to its shortest bond (to O)", "isotope": "209Bi", "quadrupole_coupling_size_MHz": 69.0, "highest_NQR_line_MHz": 11.3}, "W": {"Vzz_1e21_V_per_m2": -21.7, "asymmetry": 0.61}, "O1": {"Vzz_1e21_V_per_m2": 4.12, "asymmetry": 0.22, "isotope": "17O", "quadrupole_coupling_size_MHz": 2.55, "highest_NQR_line_MHz": 0.757}, "O2": {"Vzz_1e21_V_per_m2": 2.04, "asymmetry": 0.71, "isotope": "17O", "quadrupole_coupling_size_MHz": 1.26, "highest_NQR_line_MHz": 0.35}, "O3": {"Vzz_1e21_V_per_m2": -1.52, "asymmetry": 0.35, "isotope": "17O", "quadrupole_coupling_size_MHz": 0.942, "highest_NQR_line_MHz": 0.276}, "O4": {"Vzz_1e21_V_per_m2": -3.51, "asymmetry": 0.17, "isotope": "17O", "quadrupole_coupling_size_MHz": 2.17, "highest_NQR_line_MHz": 0.649}, "O5": {"Vzz_1e21_V_per_m2": 1.52, "asymmetry": 0.17, "isotope": "17O", "quadrupole_coupling_size_MHz": 0.943, "highest_NQR_line_MHz": 0.281}, "O6": {"Vzz_1e21_V_per_m2": 2.03, "asymmetry": 0.47, "isotope": "17O", "quadrupole_coupling_size_MHz": 1.26, "highest_NQR_line_MHz": 0.362}}}, "structure": {"cell": {"a": 16.207, "b": 3.809, "c": 8.246, "beta": 102.11}, "sites": [["Bi", "4i", 0.167, 0, 0.0697], ["Bi", "4i", 0.1799, 0, 0.6035], ["W", "4i", 0.4967, 0, 0.2961], ["O", "4i", 0.0062, 0, 0.6852], ["O", "4i", 0.2318, 0, 0.3647], ["O", "4i", 0.2526, 0, 0.8819], ["O", "4i", 0.3917, 0, 0.1614], ["O", "4i", 0.422, 0, 0.4898], ["O", "4i", 0.4288, 0, 0.8328]], "relaxed_in": "r²SCAN", "starting_structure": "a calculated one from the Materials Project"}, "ground_state": {"method": "r²SCAN", "program": "dft", "energy_above_hull_meV_per_atom": 22, "magnetic_order": "none"}, "notes_on_the_results": {"notes": ["By Löwdin's projections, Bi1's p orbital along the axis of Vzz holds 0.56 electrons, and the two across it 0.50 each on average; Bi2's p orbital along the axis of Vzz holds 0.53 electrons, and the two across it 0.52 each on average. These counts move charge from anions to cations, so they compare only between sites with like neighbours, and to about 0.03 electron. So small an imbalance says little about the gradient.", "The remaining notes are on the crystal's structure and ground state.", "The crystal lies 22 meV per atom above another structure of this formula, a measured one (COD 2108252) in space group Pca2_1.", "Without spin–orbit coupling, a wide gap in r²SCAN of an oxide of Bi is typically within about 10% of the measured edge of absorption."]}, "run_times": {"this_property": ["r²SCAN single point with electric field gradients (18 atoms, 160 k-points, 800 eV cutoff): 17 s on 16 vCPUs (AMD EPYC).", "r²SCAN single point (18 atoms, 160 k-points): 9 s on 16 vCPUs (AMD EPYC).", "Together these used 6.9 vCPU-minutes."]}}